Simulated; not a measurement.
{"formula": "C6H12PON3", "space_group": "R3m", "property": "refractive index and optical absorption", "method": {"name": "r²SCAN+rVV10 by independent particles, moved to HSE06's gap, without excitons, local fields, phonons or spin–orbit coupling", "program": "dft", "known_error": "In our tests on three crystals of molecules or rare-gas atoms the refractive index was 6 to 9% too high, partly because their relaxed cells are denser than the measured ones."}, "notes": ["The onsets rest on HSE06's gap, which is too narrow in such crystals, and leave out excitons, which lower a real edge and so take back much of that error, or reverse it. In our two tests, that gap lay 0.3 and 0.4 eV above the measured edge of absorption.", "Coordinates of k are in the reciprocal axes of the conventional cell.", "The remaining notes are on the crystal's structure and ground state.", "In a crystal of molecules, the gap in r²SCAN+rVV10 was typically 35 to 45% narrower than by G₀W₀ in our tests."], "structure": {"cell": {"a": 9.167, "c": 7.276}, "sites": [["C", "9b", 0.0866, 0.9134, 0], ["C", "9b", 0.2315, 0.7685, 0.4043], ["H", "9b", 0.0856, 0.9144, 0.1501], ["H", "9b", 0.1516, 0.8484, 0.9501], ["H", "18c", 0.0989, 0.3922, 0.364], ["P", "3a", 0, 0, 0.6214], ["O", "3a", 0, 0, 0.4158], ["N", "9b", 0.2438, 0.7562, 0.6055]], "relaxed_in": "r²SCAN+rVV10", "starting_structure": "a measured one from the Crystallography Open Database"}, "values": {"refractive_index_at_long_wavelengths": 1.7, "electronic_permittivity": 2.89, "refractive_index_at_589_nm": 1.72, "refractive_index_at_589_nm_by_polarisation": {"across c": 1.69, "along c": 1.76}, "birefringence_at_long_wavelengths": 0.066, "birefringence_at_589_nm": 0.069, "abbe_number": 59, "onset_of_direct_absorption_at_1_per_μm_eV": 5.84, "onset_above_band_gap_eV": 0.4, "onset_of_direct_absorption_at_10_per_μm_eV": 7.01, "direct_absorption_at_589_nm_per_μm": 0, "efficiency_of_an_ideal_solar_cell_0.5_μm_thick_by_direct_absorption_percent": 0.0}, "ground_state": {"method": "r²SCAN+rVV10", "program": "dft", "energy_above_hull_meV_per_atom": 225, "magnetic_order": "none"}, "notes_on_the_results": {"notes": ["Every transition is moved up by 1.08 eV, which makes the least direct gap 5.59 eV, as in HSE06. The band gap in HSE06 is 5.44 eV, and without phonons nothing is absorbed between the two.", "The transition across r²SCAN+rVV10's least direct gap, at a point near k = (0, 1, 0.15), is weak: its Kane energy 2|p|²/m is 0.05 eV, as a mean over polarisations (0.07 across c and 0.00 along c). That is summed over the 2 transitions within about 0.03 eV of the lowest. The first transition at that point whose mean Kane energy is 1 eV or more lies 1.85 eV higher.", "Some polarisation reaches 1 per μm at 5.79 eV, and at 6.04 eV all of them do, a spread of 0.25 eV. By axis, it is first reached at 5.79 eV across c and 6.04 eV along c.", "Up to 13 eV, the mean ε₂, smoothed by 0.1 eV, has peaks of 0.46 at 6.4 eV, 2.0 at 8.6 eV and 4.7 at 11.7 eV."]}, "run_times": {"this_property": ["HSE06 single point with band energies (23 atoms, 28 k-points, bands at 4 k-points): 27 s on 16 vCPUs (Intel Xeon).", "r²SCAN+rVV10 single point with independent-particle optics (23 atoms, 100 k-points, 80 bands, k·p interpolation between the k-points): 42 s on 4 vCPUs (Intel Xeon).", "r²SCAN+rVV10 single point with independent-particle optics (23 atoms, 100 k-points, 1 k-point for the optics, 35 empty bands): 24 s on 4 vCPUs (Intel Xeon).", "Together these used 12 vCPU-minutes."]}}